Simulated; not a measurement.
{"formula": "PaTiO4", "space_group": "P2/c", "property": "band gap", "method": {"name": "HSE06, without phonons or spin–orbit coupling, but for the values that name the coupling", "program": "dft", "known_error": "In our tests on seven magnetic oxides of Ti or V, HSE06's gap was 0.9 to 2.2 eV wider than the measured one."}, "notes": ["Whether the gap is direct is judged in the zone of the magnetic cell, which is twice as large as the crystal's primitive cell and folds its bands.", "HSE06 can hold up moments and open a false gap in a compound that is really a metal, as many with one d electron or a mixed valence are.", "That is with the moments along c, and is only an estimate, since a magnet's band edges may be other states in the two methods.", "The remaining notes are on the crystal's structure and ground state.", "Few compounds of Pa have been made, so a missing competing phase is likelier than usual.", "r²SCAN can choose the wrong magnetic order, or give one to a crystal that really has none."], "values": {"band_gap_eV": 1.48, "gap_type": "direct", "least_direct_gap_eV": 1.48, "band_gap_with_spin_orbit_eV": 1.4, "sizes_of_the_largest_moments_within_atomic_spheres_μB": {"Ti": 0.59}}, "structure": {"cell": {"a": 5.083, "b": 5.391, "c": 5.294, "beta": 97.98}, "sites": [["Pa", "2e", 0, 0.2372, 0.25], ["Ti", "2f", 0.5, 0.6857, 0.25], ["O", "4g", 0.2383, 0.0749, 0.5997], ["O", "4g", 0.2561, 0.4415, 0.9889]], "relaxed_in": "r²SCAN", "starting_structure": "a guess, made by putting other elements into another crystal's structure, and relaxing or resizing it with learned potentials"}, "ground_state": {"method": "r²SCAN", "program": "dft", "energy_above_hull_meV_per_atom": 0, "band_gap_eV": 0.43, "band_gap_with_spin_orbit_eV": 0.35, "magnetic_order": "antiferromagnetic"}, "notes_on_the_results": {"notes": ["The gap with spin–orbit coupling is HSE06's, less the 0.08 eV that the coupling takes from the gap in r²SCAN on this structure.", "The coupling changes the ground state's gap by at most a third, and on average narrows its direct gaps by under a third of the least one, so the bands are taken not to be inverted by it."]}, "run_times": {"this_property": ["HSE06 single point with band energies (24 atoms, 24 k-points, bands at 9 k-points, spin-polarised): 4.5 min on 16 vCPUs (AMD EPYC)."]}}